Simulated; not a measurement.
{"formula": "Fe3PtAs8", "space_group": "P2/m", "property": "Bader charges", "method": {"name": "r²SCAN, with Bader's analysis of the density", "program": "our DFT code", "known_error": "In our tests on over 100 crystals, our DFT code's and VASP's mean charges of an element differed by 0.01 e in the median, and by about 0.3 e at most, in perchlorates, where our DFT code's match a calculation with all the electrons."}, "notes": ["Sites are numbered by element in the order of the structure's list, and are given only where an element's atoms differ by 0.05 e or more.", "A Bader charge is not an oxidation state: in a salt it's usually smaller, and in an alloy it also counts how the atoms share the space.", "Our own script averages the atoms' charges, and gives any maximum of the density on a bond between two like atoms of a non-metal or metalloid to those atoms.", "Electrons between the atoms, as in an electride, count as an atom's unless the density has a maximum there.", "The values leave out spin–orbit coupling.", "The remaining notes are on the crystal's structure and ground state.", "r²SCAN puts the magnetic metals Cr, Fe and Co too low in energy beside many of their compounds, so one that has been made can seem unstable, most of all where that element is among its competing phases.", "r²SCAN can give a metal moments that are too large, or that the real one lacks, and can choose the wrong order."], "structure": {"cell": {"a": 5.159, "b": 3.187, "c": 12.006, "beta": 89.83}, "sites": [["Fe", "1a", 0, 0, 0], ["Fe", "2n", 0.4964, 0.5, 0.7518], ["Pt", "1c", 0, 0, 0.5], ["As", "2m", 0.1867, 0, 0.6926], ["As", "2m", 0.1948, 0, 0.1826], ["As", "2n", 0.3158, 0.5, 0.9321], ["As", "2n", 0.333, 0.5, 0.4271]], "relaxed_in": "r²SCAN", "starting_structure": "a guess, made by putting other elements into a structure that a learned potential had relaxed, and scaling its cell"}, "values": {"mean_charges_e": {"Fe": 0.38, "Pt": -0.35, "As": -0.1}, "charges_of_unlike_sites_e": {"Fe1": 0.47, "Fe2": 0.34, "As1": -0.07, "As2": -0.2, "As3": -0.21, "As4": 0.08}, "mean_basin_volumes_Å3": {"Fe": 11.0, "Pt": 18.3, "As": 18.3}}, "ground_state": {"method": "r²SCAN", "program": "our DFT code", "energy_above_hull_meV_per_atom": 37, "magnetic_order": "ferrimagnetic", "kind_of_order_is_decided_in_this_method": false}, "run_times": {"this_property": ["Our DFT code, r²SCAN single point with Bader charges (12 atoms, 420 k-points, spin-polarised): 75 s on 16 vCPUs (Intel Xeon)."]}}